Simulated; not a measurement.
{"formula": "GdThTe4", "space_group": "Imm2", "property": "band gap", "method": {"name": "HSE06, without phonons or spin–orbit coupling", "program": "dft", "known_error": "In our tests HSE06 left no gap in two magnets that are measured to have one of about 1 eV or more."}, "notes": ["The calculation keeps the crystal's symmetry, so it could miss a gap that needs orbitals or charges to order, or atoms to pair."], "caution": "The crystal's structure or ground state is in some doubt; see the notes after the results.", "values": {"band_gap_eV": 0.0}, "structure": {"cell": {"a": 4.289, "b": 6.204, "c": 14.267}, "sites": [["Gd", "2a", 0, 0, 0], ["Th", "2a", 0, 0, 0.2764], ["Te", "2b", 0, 0.5, 0.3451], ["Te", "2b", 0, 0.5, 0.9358], ["Te", "4d", 0, 0.2514, 0.6395]], "relaxed_in": "r²SCAN+rVV10", "starting_structure": "a guess, made by putting other elements into another crystal's structure, and relaxing or resizing it with learned potentials"}, "ground_state": {"method": "r²SCAN+rVV10", "program": "dft", "energy_above_hull_meV_per_atom": 0, "band_gap_eV": 0.0, "band_gap_with_spin_orbit_eV": 0.0, "magnetic_order": "antiferromagnetic", "kind_of_order_is_decided_in_this_method": false}, "notes_on_the_results": {"notes": ["The remaining notes are on the crystal's structure and ground state.", "The magnetic order is undecided, since the lowest states are too close to rank with confidence.", "r²SCAN+rVV10 can choose the wrong magnetic order in a metal."]}, "run_times": {"this_property": ["HSE06 single point with band energies, 2 runs (24 atoms, 15 k-points, bands at 10 k-points, spin-polarised): 3.4 to 4.9 min each on 32 vCPUs (Intel Xeon).", "PBEsol+U single point, 2 runs (24 atoms, 5 k-points, spin-polarised): 24 to 25 s each on 4 vCPUs (Intel Xeon).", "PBEsol+U search for the lowest filling of the orbitals (24 atoms, 5 k-points, spin-polarised, light settings): 4.5 min on 4 vCPUs (Intel Xeon).", "Together these used 4.8 vCPU-hours."]}}